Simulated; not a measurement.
{"formula": "HoPaS4", "space_group": "P2/m", "property": "relaxed structure and formation energy", "method": {"name": "r²SCAN+rVV10", "program": "Our DFT code, and our DFT code for spin–orbit coupling", "known_error": "On compounds of Pa to Cm in our tests, with or without rVV10, it missed over 50 measured formation enthalpies by 0.07 to 0.08 eV per atom and 147 volumes by 2.2% on average. Its competing phases and elements may have used any of our builds. Put on one zero, their energies agreed within 0.13 meV per atom in nine of ten, but about one magnetic run in fifty ended in another state."}, "notes": ["A learned potential took the relaxation's first steps, and DFT finished it. No distortion of lower symmetry was looked for, except any that an order of spins or orbitals brings, so the crystal may be unstable against one.", "The values with spin–orbit coupling rest on a further run, with no atom moved. All the others leave it out. With Pa to Cm we haven't tested the coupling's effect on the formation energy against measurement, and it can differ much between functionals and between programs.", "The hull is built from a list of measured and predicted phases of these elements, in the same method. Most of those were relaxed by a learned potential and then loosely by DFT, which in a few left the potential's cell as it was.", "A label such as S1 counts that element's sites, in the structure's order.", "Our list of phases has no other structure of this formula, so none was compared.", "Few compounds of Pa have been made, so a missing competing phase is likelier than usual.", "Ho is calculated as trivalent, with its 4f electrons held in the core, so their moment and levels are left out. Its PAW file is pslibrary's, regenerated with an added f projector that was set by agreement with VASP.", "Protactinium has no stable isotope, so this crystal is radioactive.", "The gap in r²SCAN+rVV10 is typically 20 to 30% too narrow, by our tests.", "With spin–orbit coupling a gap in r²SCAN+rVV10 is usually too narrow, so it needn't be nearer the real one than the gap without."], "structure": {"cell": {"a": 6.137, "b": 4.047, "c": 6.854, "beta": 111.04}, "sites": [["Ho", "1a", 0, 0, 0], ["Pa", "1f", 0, 0.5, 0.5], ["S", "2m", 0.2417, 0, 0.7344], ["S", "2n", 0.2362, 0.5, 0.2517]], "relaxed_in": "r²SCAN+rVV10", "before_relaxation": {"source": "a calculated one from the Alexandria database", "space_group": "P2/m", "cell": {"a": 6.876, "b": 4.064, "c": 6.887, "beta": 108.37}, "sites": [["Ho", "1a", 0, 0, 0], ["Pa", "1f", 0, 0.5, 0.5], ["S", "2m", 0.2128, 0, 0.7223], ["S", "2n", 0.2091, 0.5, 0.2429]]}}, "values": {"formation_energy_eV_per_atom": -1.994, "energy_above_hull_meV_per_atom": 53, "band_gap_eV": 1.65, "gap_is_direct": false, "least_direct_gap_eV": 1.69, "density_g_per_cm3": 5.48, "volume_Å3_per_atom": 26.48, "magnetic_order_without_4f_moments": "none", "formation_energy_with_spin_orbit_eV_per_atom": -2.005, "band_gap_with_spin_orbit_eV": 1.48, "least_direct_gap_with_spin_orbit_eV": 1.56, "dimensions_of_bonding": 2, "is_polar": false, "nearest_neighbours_Å": {"Pa–S": 2.6, "Ho–S": 2.72}, "neighbours": {"Ho": "6 S (4 at 2.72 and 2 at 2.73 Å) [HoS₆ octahedron, angles 83 to 97°]", "Pa": "6 S (2 at 2.60 and 4 at 2.68 Å) [PaS₆ octahedron, angles 82 to 98°]", "S1": "2 Pa at 2.68 Å and 1 Ho at 2.73 Å", "S2": "1 Pa at 2.60 Å and 2 Ho at 2.72 Å"}, "shortest_distances_of_other_pairs_Å": {"Ho–Pa": 3.98}, "lowest_mixture_of_other_formulas": [{"formula": "Pa2S5", "space_group": "C2/c", "share_of_atoms": 0.583, "formation_energy_eV_per_atom": -1.776, "structure_is_from": "Alexandria"}, {"formula": "Ho2S3", "space_group": "Pnma", "share_of_atoms": 0.417, "formation_energy_eV_per_atom": -2.427, "structure_is_from": "the Materials Project"}], "energy_above_that_mixture_meV_per_atom": 53}, "notes_on_the_results": {"notes": ["Through its 6 S, Ho shares edges with 2 Ho and 4 Pa. Through its 6 S, Pa shares edges with 4 Ho and 2 Pa.", "The strongest bonds, judged by their lengths, form layers, and the shortest contact between those is S–S at 3.76 Å.", "The formation energy is relative to hcp Ho (with weak ferromagnetic 5d moments in r²SCAN+rVV10; another order or stacking of that metal may lie slightly lower), tetragonal Pa and orthorhombic S₈.", "Formation energies here have false steps from one lanthanide to the next. The energy above the hull mostly cancels these steps. These calculations overstate the lanthanides' contraction. In our r²SCAN tests against measured cells, insulators' volumes were typically 2% too large with Pr or Nd and 1 to 2% too small with Dy to Tm, against 0.5% too large with Y, La or Lu.", "No moments survive from a start with parallel spins.", "The band gap is indirect, from the zone-boundary point k = (0, 0, 0.5) to the zone-boundary point k = (0.5, 0.5, 0). The least direct gap lies at the zone-boundary point k = (0, 0, 0.5). Here k is in the reciprocal axes of the conventional cell.", "The earlier builds can't add it with PAW files that hold 4f electrons in the core. The two runs' gaps are 1.48 eV with the coupling and 1.65 eV without it, and the gap that is given adds that change to the ground state's own."]}, "run_times": {"relaxation_and_ground_state": ["The learned potential PET-OMat, first guess at the structure, which DFT may not use (6 atoms): 7 s on 4 vCPUs (Intel Xeon).", "Our DFT code, r²SCAN+rVV10 single point (6 atoms, 54 k-points, spin-polarised): 18 s on 4 vCPUs (Intel Xeon).", "Our DFT code, r²SCAN+rVV10 relaxation, 2 runs (6 atoms, 54 k-points): 10 s (2 steps) and 29 s (9 steps) on 4 vCPUs (Intel Xeon).", "Our DFT code, r²SCAN+rVV10 relaxation (6 atoms, 240 k-points, 4 steps): 13 s on 16 vCPUs (Intel Xeon).", "Our DFT code, r²SCAN+rVV10 single point with band energies, 4 runs (6 atoms, 54 k-points): from 9 s (bands at 15 k-points) to 24 s (bands at 55 k-points) on 4 vCPUs (Intel Xeon), summing to 62 s.", "Our DFT code, r²SCAN+rVV10 single point with band energies (6 atoms, 36 k-points, bands at 12 k-points): 13 s on 4 vCPUs (Intel Xeon).", "Our DFT code, r²SCAN+rVV10+SOC single point with band energies (6 atoms, 36 k-points, bands at 12 k-points, with a search for the band edges over many further k-points): 31 s on 4 vCPUs (Intel Xeon).", "Together these used 15 vCPU-minutes."]}}